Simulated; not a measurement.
{"formula": "MgVNi2", "space_group": "P4/mmm", "property": "magnetocrystalline anisotropy and orbital moments", "method": {"name": "r²SCAN with spin–orbit coupling, in the projected form, by second variation, summed by tetrahedra", "program": "dft", "known_error": "On 20 ferromagnetic metals in our tests, given their measured structures and orders, it had the measured easy direction for 16 and the anisotropy constant within a factor of two for 10, but another order can reverse its sign. r²SCAN has no unique form for spins that can tilt. On 60 random magnets with small cells, in the DFT code but with smearing, older PAW data and coarser k-meshes, the spin–orbit part in its multicollinear form, which we trust less, differed from the projected form's by a median of 21%, and had the other sign for 6. In the projected form, second variation came within 10% of self-consistent runs for 56 of the 58 of those that had both."}, "notes": ["In the calculated order, spins are opposed in all of the V–V pairs at 2.94 Å and in none at 4.15 Å. The real crystal's pattern can be another.", "The anisotropy is for 0 K, and includes the dipolar energy. We haven't tested the orbital moments against measurements."], "caution": "Some of these results are doubtful; see the notes after them.", "values": {"anisotropy_constant_MJ_per_m3": 0.024, "anisotropy_energy_meV_per_magnetic_atom": 0.0079, "easy_axis": "c", "direction_is_clear_of_the_k_point_error": true, "orbital_moments_μB": {"spins along c": {"V": 0.003}, "spins along a": {"V": -0.003}}}, "structure": {"cell": {"a": 2.937, "c": 6.171}, "sites": [["Mg", "1a", 0, 0, 0], ["V", "1b", 0, 0, 0.5], ["Ni", "2h", 0.5, 0.5, 0.2958]], "relaxed_in": "r²SCAN", "starting_structure": "a calculated one from the Alexandria database"}, "ground_state": {"method": "r²SCAN", "program": "dft", "energy_above_hull_meV_per_atom": 72, "magnetic_order": "antiferromagnetic"}, "notes_on_the_results": {"notes": ["Spin–orbit coupling is added to the collinear state by second variation. In r²SCAN the spin moments within atomic spheres are V ±0.63 μB.", "The easy axis is c. Spins at right angles to it, along a, cost 0.0079 meV per magnetic atom more, so K = 0.0238 MJ/m³, to within about 0.0044 from the k-points and how they are summed.", "In meV per magnetic atom, the energy along a less that along c is made of +0.0029 from spin–orbit coupling in second variation with smearing, +0.0022 from removing the smearing and +0.0028 from the dipolar fields between the atoms (without a sample's shape). Half the change in each element's spin–orbit energy is Mg +0.0003, V −0.0104, Ni +0.0132. That splits what two elements cause together equally between them, and would add up to the first part if second order were exact. The shares leave out what removing the smearing adds, so they are at best a rough guide to which element causes the anisotropy.", "Orbital moments are means over a site's atoms, projected on orthogonalised (Löwdin) atomic orbitals, in second variation, and positive where parallel to the atom's spin.", "The elements' parts nearly cancel, so second variation may be far off a self-consistent result.", "The dipolar part is summed over the spin density of the run without spin–orbit coupling. It leaves out each atom's field on itself, taking an atom to be all the points that lie nearest to it. With touching spheres as the atoms, it would be +0.0034 meV per magnetic atom, in place of +0.0028.", "In its projected form, r²SCAN sees the spin density only along the direction that is being tested, so a tilt of the spins away from that direction has no exchange field.", "The finest k-mesh has 3,456 points. The directions' energies are summed on it by tetrahedra, which have no smearing but converge more slowly with the k-mesh. The density, the spin and orbital moments and the elements' shares have a Gaussian smearing of 0.1 eV. The PAW data and the cutoff, of 528 eV, are the defaults of the DFT code.", "The remaining notes are on the crystal's structure and ground state.", "Only some starts reach its moments, and DFT often gives such a metal moments that the real one lacks, so this one's may not be real."]}, "run_times": {"this_property": ["r²SCAN single point (8 atoms, 432 k-points, spin-polarised): 17 s on 4 vCPUs (Intel Xeon).", "NumPy and SciPy, dipolar sum over the spin density: 4 s on 4 vCPUs (Intel Xeon).", "r²SCAN single point with force-theorem magnetic anisotropy, continued from the converged state (8 atoms, 432 k-points, 3,456-point k-mesh for the non-self-consistent bands, spin-polarised): 2.0 min on 4 vCPUs (Intel Xeon).", "Together these used 9.3 vCPU-minutes."]}}